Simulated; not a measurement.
{"formula": "AgAlSiSe4", "space_group": "I-4", "property": "point defect", "of": {"defect": "Ti on Al's site"}, "method": {"name": "r²SCAN+rVV10 supercell at one k-point, searched from several starting structures in PBEsol, corrected for its size, and set against HSE06's band edges", "program": "VASP 6.6.1, with our DFT code for the band edges and the permittivity, and pydefect 0.10.1 for the correction", "known_error": "Twenty-nine levels of Ti to Cu, nearly all in tetrahedral semiconductors, were 0.2 eV from measured ones on average, but both in gaps of over 3.5 eV were 0.8 too high; formation energies were 0.5 eV off for Schottky and Frenkel pairs, nearly all in halides, and a like calculation of neutral oxygen vacancies was 0.8 eV off."}, "notes": ["Charges from +1 to −3 were calculated, in a supercell of 56 atoms whose images lie 11.5 Å apart. There, at one mean-value k-point, away from Γ, VASP relaxed 16 defect structures with PBEsol, and then, with r²SCAN+rVV10, the best at each charge that the defect held. A relaxation stops, often at its first step in the second functional, once it is predicted to gain under 4 meV more in the first or 8 meV in the second, and that gain is counted. One that runs out of steps may have up to 50 meV left. The size correction (after Kumagai and Oba) uses a static permittivity of 8.5 to 8.7 by axis.", "Where Ti has a partly filled d or f shell, its levels are less sure, since r²SCAN misplaces such a shell.", "Each charge's spin was chosen at a k-point that splits degenerate levels, and in PBEsol unless another came close there, so a higher one may be the true one. Only the nearest neighbours are listed, so longer bonds may be left out. HSE06 often makes so wide a gap too narrow, by a few tenths of an eV or, in the widest, by over 2 eV, so levels may lie further from one edge or both than is given, and one just inside the true gap may be missed. The edges' error also passes into the formation energies of charged states, and of those with a shallow or localised carrier.", "The remaining notes are on the crystal's structure and ground state.", "r²SCAN+rVV10 puts Cu's and Ag's filled d levels too high, so such a compound's gap is typically 0.6 to 1.1 eV too narrow, and can close."], "caution": "Some of these results are doubtful; see the notes after them.", "structure": {"cell": {"a": 5.766, "c": 10.184}, "sites": [["Ag", "2a", 0, 0, 0], ["Al", "2c", 0, 0.5, 0.25], ["Si", "2b", 0, 0, 0.5], ["Se", "8g", 0.2166, 0.2304, 0.6354]], "relaxed_in": "r²SCAN+rVV10", "starting_structure": "a guess, made by putting other elements into a structure that a learned potential had relaxed, and scaling its cell"}, "values": {"host_band_gap_eV": 2.94, "stable_charges": [1, 0, -1], "transition_levels": [{"charges": "+1/0", "above_valence_band_eV": 1.02, "below_conduction_band_eV": 1.91}, {"charges": "0/-1", "above_valence_band_eV": 2.1, "below_conduction_band_eV": 0.84}], "formation_energy_with_fermi_level_at_valence_band_top_eV": {"+1": 0.09, "0": 1.11, "-1": 3.21, "-2": 6.76}, "formation_energy_with_fermi_level_in_mid_gap_eV": 1.11, "growth_for_these_energies": {"favours_the_defect": "most", "chemical_potentials_from_elements_at_0_K_eV": {"Ti": -2.94, "Al": -1.89}, "in_equilibrium_with": ["elemental Ag", "solid SiSe₂ (structure by analogy)", "solid TiSe₂ from the Materials Project"]}, "unpaired_electrons": {"+1": 0, "0": 1, "-1": 2}, "capture_of_a_carrier": {"charge_before": 1, "captures": "electron", "zero_phonon_line_eV": 1.91, "relaxation_energy_eV": 0.15, "mean_phonon_energy_meV": 38, "huang_rhys_factor": 4.1, "classical_barrier_to_nonradiative_capture_eV": 4.99, "emission_peak_if_radiative_eV": 1.76, "emission_width_at_300_K_eV": 0.23}}, "ground_state": {"method": "r²SCAN+rVV10", "program": "our DFT code", "energy_above_hull_meV_per_atom": 0, "magnetic_order": "none"}, "notes_on_the_results": {"notes": ["Aligned by the mean electrostatic potential, HSE06's valence-band top lies 0.40 eV below r²SCAN+rVV10's, and its conduction-band bottom 0.19 eV above r²SCAN+rVV10's, whose gap is 2.34 eV with the supercell's settings. Unless it is said below, a deep level stays put while those edges move, so its depth changes by that edge's shift.", "At a charge of +1, it has 4 Se at 2.43 Å, where Al had 4 Se at 2.41 Å. At a charge of 0, with one unpaired electron and 85% of the atoms' spin on one Ti, it has 4 Se at 2.48 Å, where Al had 4 Se at 2.41 Å. At a charge of −1, with two unpaired electrons and 90% of the atoms' spin on one Ti, it has 4 Se at 2.56 Å, where Al had 4 Se at 2.41 Å.", "At a charge of +1 the defect can capture an electron from the conduction-band bottom, which frees 1.91 eV. The atoms then move, by 1.3 amu^½ Å in mass-weighted distance, and give 0.15 eV to phonons, so the emission peaks at 1.76 eV. Of that relaxation, 0.06 eV is the correction for the cell's size, mostly for the ions' polarisation beyond it. The motion and its forces are only those within the cell. By the forces that set off that motion, the phonons' mean energy is 38 meV, and so the Huang–Rhys factor is 4.1. That makes the band 0.18 eV wide at half its height in the cold, and 0.23 eV at 300 K. The two states' parabolas cross 5.0 eV up, which is the classical barrier to capture without light. Any error in HSE06's gap passes into these energies. Stiff modes rule the phonons' mean energy, so the Huang–Rhys factor is a lower bound. This isn't the light of a transition within Ti's own d or f shells, which wasn't calculated. In our tests in GaN, this method's emission peaks were 0.15 to 0.9 eV too low.", "With the Fermi level at the valence-band top, the formation energy is 10.49 eV at a charge of −3. By these runs that charge is never stable, and in a larger cell the defect may not keep it."]}, "run_times": {"this_property": ["Our DFT code, r²SCAN single point, 2 runs (7 atoms): 13 s (245 k-points) and 14 s (4×4×4 k-mesh) on 4 vCPUs (AMD EPYC).", "Our DFT code, r²SCAN single point with band energies, 2 runs (7 atoms, 4×4×4 k-mesh): 12 s (bands at 19 k-points) and 20 s (bands at 63 k-points) on 4 vCPUs (AMD EPYC).", "Our DFT code, HSE06 single point with band energies (7 atoms, 4×4×4 k-mesh, bands at 4 k-points): 25 s on 16 vCPUs (AMD EPYC).", "Our DFT code, r²SCAN single point with band energies (7 atoms, 5×5×5 k-mesh, bands at 4 k-points): 6 s on 4 vCPUs (AMD EPYC).", "Our DFT code, r²SCAN DFPT Γ-point phonons, permittivity and Born charges with their ground state (7 atoms, 5×5×5 k-mesh, further k-points of its own for the field's response): 29 s on 16 vCPUs (Intel Xeon).", "pydefect, finite-size charge corrections, 19 runs: 2 to 3 s each on 4 vCPUs (Intel Xeon), summing to 41 s.", "Its runs, timed or not, include those on the perfect crystal, and any on an element, but not those behind its hull of competing phases."]}}